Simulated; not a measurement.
{"formula": "SrHfSiO5", "space_group": "C2/c", "property": "large polarons", "method": {"name": "r²SCAN, by Fröhlich's model and Feynman's solution of it, from the band masses, the Born charges and the vibrations at Γ", "program": "dft", "known_error": "In our tests on six simple semiconductors and halides, the electrons' coupling lay within 20% of the value that follows from measurements in five (listed by Devreese, arXiv:cond-mat/0004497) and was half of it in CuCl (whose measured phonon we took from memory), and holes, edges of d or f bands and compounds of Pb, Bi or Po weren't tested."}, "notes": ["Spin–orbit coupling is left out. Where an edge is made of the levels of Hf, other than s levels, it can change that carrier's mass severalfold, and the other values change with the mass.", "Masses are in electron masses, at the polar phonons' energy from each band edge, and α is the Fröhlich coupling. The model leaves out short-range forces, which can trap a carrier whatever its α.", "Here k is in the reciprocal vectors of the cell that is given.", "The remaining notes are on the crystal's structure and ground state.", "The gap in r²SCAN is typically 20 to 30% too narrow, by our tests."], "caution": "Some of these results are doubtful; see the notes after them.", "structure": {"cell": {"a": 6.871, "b": 9.138, "c": 7.437, "beta": 113.7}, "sites": [["Sr", "4e", 0, 0.334, 0.25], ["Hf", "4a", 0, 0, 0], ["Si", "4e", 0, 0.6833, 0.25], ["O", "4e", 0, 0.0766, 0.25], ["O", "8f", 0.0956, 0.2129, 0.6234], ["O", "8f", 0.1809, 0.4265, 0.9016]], "relaxed_in": "r²SCAN", "starting_structure": "a calculated one from the Alexandria database"}, "values": {"electron_frohlich_coupling": 4.12, "electron_polaron_binding_meV": 215, "electron_polaron_mass_m_e": 2.1, "hole_frohlich_coupling": null, "hole_polaron_binding_meV": null, "hole_polaron_mass_m_e": null, "mean_longitudinal_polar_phonon_meV": 49}, "ground_state": {"method": "r²SCAN", "program": "dft", "energy_above_hull_meV_per_atom": 8, "magnetic_order": "none"}, "notes_on_the_results": {"notes": ["ε∞ is 3.33 and ε₀ is 22.6, and 1/ε∞ − 1/ε₀, as a mean over directions, is 0.248. The longitudinal polar modes that screen most lie between 7 and 120 meV. One mean stands for them only roughly.", "Electrons, at Γ: the conductivity mass is 0.79, and α uses ⟨√m⟩² = 0.80. Summed over the polar modes, α is 4.12, and with a mean phonon of 49 meV the length √(ħ/2mω) is 9.9 Å. The polaron is bound by 215 meV, and its mass is 2.1.", "Holes, at a point near k = (0.48, 0.04, −0.02): the conductivity mass is 1.4, and α uses ⟨√m⟩² = 2.7. Summed over the polar modes, α is 7.01, and with a mean phonon of 52 meV the length √(ħ/2mω) is 5.2 Å. The polaron is bound by 425 meV, and its mass is 740. With the band's anisotropy, the coupling is taken to add to the polaron's mass as α = 13.81 would in a round band. By direction and band, the masses run from about 0.45 to 20 or more, so one mass stands for them only roughly. The polaron's binding and mass are unsure, since so strongly coupled a carrier may well trap itself and hop, which a large polaron's model doesn't describe. None of these numbers for the holes counts as a value, since in r²SCAN another valley at a point near k = (0.02, 0.51, 0), or a flat stretch of the band, lies within 0.05 eV of their edge, and the model leaves that out."]}, "run_times": {"this_property": ["r²SCAN DFPT Γ-point phonons, permittivity and Born charges with their ground state (16 atoms, 45 k-points, further k-points of its own for the field's response): 34 s on 16 vCPUs (AMD EPYC).", "r²SCAN single point with band energies, 2 runs (16 atoms, 45 k-points): 11 s (bands at 105 k-points) and 26 s (bands at 393 k-points) on 16 vCPUs (AMD EPYC).", "r²SCAN single point with band energies, 3 runs (16 atoms, 45 k-points): from 10 s (bands at 1 k-point) to 13 s (bands at 17 k-points) on 4 vCPUs (AMD EPYC), summing to 36 s.", "Together these used 21 vCPU-minutes."]}}